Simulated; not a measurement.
{"formula": "Li2PaSn3Se6", "space_group": "C2/m", "property": "magnetic ground state among collinear orders", "method": {"name": "r²SCAN+rVV10", "program": "dft", "known_error": "On compounds of Ce, Yb and the actinides in our tests, it told rightly whether a magnet has a net moment or is an antiferromagnet in 29 of 41, and gave moments to 30 of 43 that have no magnetic order. Its competing phases and elements may have used any of our builds. Put on one zero, their energies agreed within 0.13 meV per atom in nine of ten, but about one magnetic run in fifty ended in another state."}, "notes": ["The moments are spins alone, and a site's is that within a sphere whose radius is about 0.4 of its atom's shortest bond.", "The values with spin–orbit coupling rest on a further run, with no atom moved and the spins started along c. All the others leave it out.", "Few compounds of Pa have been made, so a missing competing phase is likelier than usual.", "A partly filled 5f shell has several states in r²SCAN, and a calculation can end in one that is up to 0.1 eV per atom above the lowest, with another gap and another ranking of the magnetic orders.", "The moments on protactinium are the spins alone, without the orbital moment, which opposes the spin and is usually as large or larger. The real moments on protactinium, and their order, may be quite different, or they may vanish.", "r²SCAN puts the filled 5f levels of protactinium too high and the empty ones too low, so the real gap may be much wider than r²SCAN's.", "With spin–orbit coupling a gap in r²SCAN+rVV10 is usually too narrow, so it needn't be nearer the real one than the gap without."], "caution": "Some of these results are doubtful; see the notes after them.", "structure": {"cell": {"a": 7.105, "b": 12.345, "c": 7.348, "beta": 108.2}, "sites": [["Li", "4g", 0, 0.3242, 0], ["Pa", "2a", 0, 0, 0], ["Sn", "2d", 0, 0.5, 0.5], ["Sn", "4h", 0, 0.1641, 0.5], ["Se", "4i", 0.2445, 0, 0.7542], ["Se", "8j", 0.2438, 0.1632, 0.2306]], "relaxed_in": "r²SCAN+rVV10", "starting_structure": "a calculated one from the Alexandria database"}, "values": {"magnetic_order": "antiferromagnetic", "kind_of_order_is_decided_in_this_method": false, "net_moment_μB_per_formula_unit": 0.0, "site_moments_μB": {"Pa": [0.99, -0.99]}, "with_spin_orbit": {"sizes_of_spin_moments_μB": {"Pa": 0.91}}, "without_it_on_the_same_k_points": {"sizes_of_spin_moments_μB": {"Pa": 0.99}}, "list_of_orders": [{"order": "the ground state's order (spins opposed in none of the Pa–Pa pairs at 7.10 Å, none at 7.12 Å and all at 7.35 Å)", "energy_meV_per_magnetic_atom": -1.1}, {"order": "spins opposed in all of the Pa–Pa pairs at 7.10 Å, half at 7.12 Å and none at 7.35 Å", "energy_meV_per_magnetic_atom": -0.9}, {"order": "spins opposed in none of the Pa–Pa pairs at 7.10 Å, all at 7.12 Å and all at 7.35 Å", "energy_meV_per_magnetic_atom": -0.6}, {"order": "spins opposed in all of the Pa–Pa pairs at 7.10 Å, half at 7.12 Å and all at 7.35 Å", "energy_meV_per_magnetic_atom": -0.1}, {"order": "parallel spins", "energy_meV_per_magnetic_atom": 0}]}, "ground_state": {"method": "r²SCAN+rVV10", "program": "dft", "energy_above_hull_meV_per_atom": 65}, "notes_on_the_results": {"notes": ["By their coarse meshes of k-points, the list's energies can be several meV off.", "The magnetic order is undecided, since the lowest states are too close to rank with confidence. One of them has a net moment of 1.0 μB per formula unit, and the values are for another. Spins are parallel out to 7.12 Å, and opposed in all of the Pa–Pa pairs at 7.35 Å and in all at 8.48 Å. The spins form alternating (001) layers, 7.0 Å apart. With its spins parallel, the net moment is 1.00 μB per formula unit, which counts the spin outside the spheres too. The spins lie 7.1 Å or more apart and hardly couple, so they would be paramagnetic at all but the lowest temperatures.", "This is the lowest state found from seven collinear starts. The list's distances and energies, per Pa, are from rougher runs with fewer k-points, on the structure relaxed from parallel spins. With the full k-points, and relaxed only where that promised a gain, this state lies 0.3 meV per Pa below parallel spins. Relaxing this order promised next to no gain, so its structure is the one to which the parallel start relaxed. The gap depends on the order: in r²SCAN+rVV10 and on the same k-points, another state, with a net moment of 1.0 μB per formula unit, has a gap that is 0.09 eV narrower. The list leaves out further states, from 0.0 up.", "The ground state's band edges weren't searched for again with spin–orbit coupling, so its gap with that may be too wide."]}}